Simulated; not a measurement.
{"formula": "Ca2Ni4Ga3Sn", "space_group": "P-4m2", "property": "relaxed structure and formation energy", "method": {"name": "r²SCAN", "program": "dft", "known_error": "On alloys and other crystals with few anions or none in our tests, it missed measured formation enthalpies by 0.05 eV per atom and volumes by 1.5% on average. Its competing phases and elements may have used any of our builds. Put on one zero, their energies agreed within 0.13 meV per atom in nine of ten, but about one magnetic run in fifty ended in another state."}, "notes": ["A learned potential took the relaxation's first steps, and DFT finished it. No distortion of lower symmetry was looked for, except any that an order of spins or orbitals brings, so the crystal may be unstable against one.", "The values with spin–orbit coupling rest on a further run, with no atom moved. All the others leave it out.", "The hull is built from a list of measured and predicted phases of these elements, in the same method. Most of those were relaxed by a learned potential and then loosely by DFT, which in a few left the potential's cell as it was.", "In our tests the cohesive energies of 22 transition metals missed by 0.4 eV per atom on average, and a compound carries its elements' errors in proportion.", "The states at the Fermi level are averaged over about 0.1 eV.", "A label such as Ni1 counts that element's sites, in the structure's order.", "Our list of phases has no other structure of this formula, so none was compared.", "r²SCAN puts grey tin, the reference for Sn, about 0.1 eV per atom too far below white tin, the metal (against the real difference in Mehl et al., arXiv:2010.07168). So a metal's formation energy can be about 0.1 eV too high for each Sn atom, as our fit to measured intermetallics also finds, with a wide scatter. That changes its energy above the hull only where elemental Sn is a competing phase."], "structure": {"cell": {"a": 4.203, "c": 9.74}, "sites": [["Ca", "2g", 0, 0.5, 0.2356], ["Ni", "1a", 0, 0, 0], ["Ni", "1b", 0.5, 0.5, 0], ["Ni", "2g", 0, 0.5, 0.6413], ["Ga", "1c", 0.5, 0.5, 0.5], ["Ga", "2g", 0, 0.5, 0.8849], ["Sn", "1d", 0, 0, 0.5]], "relaxed_in": "r²SCAN", "before_relaxation": {"source": "a calculated one from the Alexandria database", "space_group": "P-4m2", "cell": {"a": 4.256, "c": 9.815}, "sites": [["Ca", "2g", 0, 0.5, 0.2351], ["Ni", "1a", 0, 0, 0], ["Ni", "1b", 0.5, 0.5, 0], ["Ni", "2g", 0, 0.5, 0.6406], ["Ga", "1c", 0.5, 0.5, 0.5], ["Ga", "2g", 0, 0.5, 0.8841], ["Sn", "1d", 0, 0, 0.5]]}}, "values": {"formation_energy_eV_per_atom": -0.421, "energy_above_hull_meV_per_atom": 87, "cohesive_energy_eV_per_atom": 3.88, "band_gap_eV": 0.0, "states_at_fermi_level_per_eV_per_atom": 0.54, "unenhanced_sommerfeld_coefficient_mJ_per_K2_per_mol_of_atoms": 1.27, "density_g_per_cm3": 6.2, "volume_Å3_per_atom": 17.21, "magnetic_order": "none", "formation_energy_with_spin_orbit_eV_per_atom": -0.421, "band_gap_with_spin_orbit_eV": 0.0, "states_at_fermi_level_with_spin_orbit_per_eV_per_atom": 0.54, "dimensions_of_bonding": 3, "is_polar": false, "nearest_neighbours_Å": {"Ni–Ga": 2.37, "Ni–Sn": 2.51, "Ca–Ni": 3.11}, "neighbours": {"Ca": "8 Ni (4 at 3.11 and 4 at 3.21 Å), 7 Ga (4 at 3.20, 2 at 3.32 and 1 at 3.42 Å) and 2 Sn at 3.32 Å", "Ni1 and Ni2": "4 Ga at 2.38 Å, 4 Ni at 2.97 Å and 4 Ca at 3.11 Å", "Ni3": "3 Ga (1 at 2.37 and 2 at 2.51 Å), 2 Sn at 2.51 Å and 4 Ca at 3.21 Å", "Ga1": "4 Ni at 2.51 Å, 4 Sn at 2.97 Å and 4 Ca at 3.32 Å [distorted cuboctahedron]", "Ga2": "5 Ni (1 at 2.37 and 4 at 2.38 Å) and 4 Ca at 3.20 Å", "Sn": "4 Ni at 2.51 Å, 4 Ga at 2.97 Å and 4 Ca at 3.32 Å [distorted cuboctahedron]"}, "shortest_distances_of_other_pairs_Å": {"Ga–Ga": 3.72}, "lowest_mixture_of_other_formulas": [{"formula": "CaNi3Ga2", "space_group": "P6/mmm", "share_of_atoms": 0.491, "formation_energy_eV_per_atom": -0.461, "structure_is_from": "OQMD"}, {"formula": "CaSn", "space_group": "Cmcm", "share_of_atoms": 0.2, "formation_energy_eV_per_atom": -0.75, "structure_is_from": "the Materials Project"}, {"formula": "Ni13Ga9", "space_group": "C2/m", "share_of_atoms": 0.2, "formation_energy_eV_per_atom": -0.376, "structure_is_from": "the Materials Project"}, {"formula": "CaNi2Ga3", "space_group": "Cmcm", "share_of_atoms": 0.109, "formation_energy_eV_per_atom": -0.514, "structure_is_from": "the Materials Project"}], "energy_above_that_mixture_meV_per_atom": 87}, "notes_on_the_results": {"notes": ["The formation energy is relative to fcc Ca, ferromagnetic fcc Ni, α-Ga and grey Sn.", "No lower state came from starting with parallel or opposed spins."]}, "run_times": {"relaxation_and_ground_state": ["The learned potential PET-OMat, first guess at the structure, which DFT may not use (10 atoms): 18 s on 4 vCPUs (AMD EPYC).", "r²SCAN single point, 10 runs: from 12 s (10 atoms, 216 k-points, light settings) to 79 s (20 atoms, 98 k-points, spin-polarised, light settings) on 4 vCPUs (Intel Xeon), summing to 6.7 min.", "r²SCAN single point, 2 runs (20 atoms, spin-polarised, light settings): 23 s (108 k-points) and 61 s (128 k-points) on 16 vCPUs.", "r²SCAN relaxation, 2 runs (10 atoms, 5 steps): 9 s (256 k-points) and 13 s (576 k-points) on 16 vCPUs (AMD EPYC).", "r²SCAN single point with band energies (10 atoms, 256 k-points, bands at 144 k-points): 12 s on 16 vCPUs (AMD EPYC).", "r²SCAN single point with density of states (10 atoms, 147 k-points, 1,176-point k-mesh for the density of states): 37 s on 4 vCPUs (Intel Xeon).", "r²SCAN+SOC single point with density of states (10 atoms, 147 k-points, 1,176-point k-mesh for the density of states): 33 s on 16 vCPUs (AMD EPYC).", "Together these used 71 vCPU-minutes."]}}